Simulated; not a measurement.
{"material": "amorphous Ti₀.₆Sc₀.₄O₁.₈ on monolayer WS₂", "family": "amorphous insulators on monolayer channels", "design": {"channel": "WS2", "host": "Ti", "guest": "Sc", "share": 0.4, "nitrogen": 0}, "what": "one periodic stack of amorphous Ti₀.₆Sc₀.₄O₁.₈ and monolayer WS₂, with two interfaces", "formula": "Sc16Ti24W12H8O76S24", "method": "A stack is periodic, with one perfect trigonal prismatic sheet of 12 formula units between the two faces of a film of the insulator. The film was melted and quenched alone by the learned potential PET-MAD, with every mass set to 25 u, and four hydrogens on each face, which extra anions balance (two H₂O in an oxide). Restraints kept it within 21 Å, the anions apart, and each hydrogen on an anion near its face. That potential, with D3's dispersion, laid the sheet on the film and set the stack's height. Then r²SCAN+rVV10 relaxed its atoms for up to about eight steps at Γ, and r²SCAN at one other k-point lined up the sheet and the film's middle by the potentials at their atoms. The insulator's edges are medians over 6 cells of the glass alone, which PET-MAD quenched and r²SCAN relaxed. They are from PBE0 with 1/ε∞ of exact exchange, in one snapshot of PET-MAD's zero-point and 300 K vibrations. The sheet is cut from the 2H crystal, as r²SCAN+rVV10 relaxes that. Its edges are the free sheet's in HSE06, each moved as spin–orbit coupling moves r²SCAN's. The code is our DFT code, but for the crystal, the spin–orbit shifts and the glass's ε∞, which are VASP's.", "check_against_measurements": {"summary": "This method failed its check, against 20 barriers for holes by photoemission on MoS₂ and WS₂ of one or more layers. A change of insulator was 1.31 eV off (root mean square), where 0.5 was allowed and predicting no change gives 1.28. The values were 1.0 eV off, and the worst, one each of TiO₂ and ZnO, 2.5 eV. Three changes of channel on silica were 0.95 eV off, against 0.57. Six conduction edges by internal photoemission were from 0.4 eV too low to 1.4 eV too high. These figures are from before hydrogen was tethered to the anions in the melt. The channel's gap, which the barrier for electrons subtracts, is unchecked, as are the density, the permittivity and the bonds.", "properties": {}}, "caveats": ["The barriers rest on the dipoles of the film's faces, which the potential and the assumed amount of hydrogen set, and the standard errors leave that out. The potential feels no long-range field, and nothing keeps a film unpolarised. So a stack's barriers are for the film's middle, between faces whose own can differ by 2 eV. An insulator that is grown on a sheet may meet it quite differently, and its screening of the sheet's gap isn't included.", "A stack has a gap if r²SCAN gives it over 0.3 eV at its one k-point. The others are averaged in, and the mean is unsound if they are the majority.", "By our own rule, a cell is partly crystallised if its cations' strongest Bragg peak is over half a perfect crystal's. Glassy ones have 0.15 to 0.4 of it, and some lie between.", "The hybrid's gaps of these glasses can miss those of real films by about 2 eV either way. Silica's is 9.9 eV against a measured 8.9 (Afanas'ev and Stesmans, 2000).", "The quick quench leaves defects in some films, such as molecules of water, or silicon with under four anions."], "this_stack": {"electron_barrier_ev": 0.193, "hole_barrier_ev": 2.665, "r2scan_gap_at_one_k_point_ev": 1.74}, "mean_of_all_stacks": {"electron_barrier_ev": 0.622, "hole_barrier_ev": 2.236, "percent_with_a_gap": 100.0}, "partly_crystallised": false, "strongest_bragg_peak_of_the_cations": 0.2, "closest_pair_across_without_hydrogen": {"atoms": "S–O", "angstrom": 2.87}, "hydrogens_on_no_anion": 0, "oxygens_with_two_or_more_hydrogens": 2, "quench_ps": 14.1, "structure_from_learned_potential": {"lattice_angstrom": [[10.97, 0.0, 0.0], [-5.485, 9.5, 0.0], [0.0, 0.0, 21.145]], "sites_fractional": [["W", 0.1856, 0.7111, 0.0672], ["S", 0.8517, 0.3767, 0.9924], ["S", 0.8529, 0.3796, 0.1401], ["W", 0.3516, 0.0434, 0.0685], ["S", 0.0196, 0.7114, 0.993], ["S", 0.0184, 0.7096, 0.141], ["W", 0.1857, 0.2109, 0.0683], ["S", 0.853, 0.8769, 0.9929], ["S", 0.8517, 0.8774, 0.1409], ["W", 0.3513, 0.544, 0.0683], ["S", 0.0201, 0.2111, 0.9934], ["S", 0.0165, 0.211, 0.1399], ["W", 0.5183, 0.8781, 0.067], ["S", 0.1863, 0.5448, 0.9936], ["S", 0.1846, 0.5449, 0.1412], ["W", 0.5186, 0.3776, 0.0683], ["S", 0.1862, 0.0447, 0.9947], ["S", 0.1843, 0.0436, 0.1423], ["W", 0.6861, 0.7106, 0.0673], ["S", 0.3517, 0.3777, 0.9952], ["S", 0.3519, 0.3781, 0.1424], ["W", 0.8514, 0.0433, 0.0666], ["S", 0.5182, 0.7099, 0.9943], ["S", 0.5194, 0.7124, 0.1408], ["W", 0.6861, 0.211, 0.0674], ["S", 0.3517, 0.8787, 0.9933], ["S", 0.3522, 0.8771, 0.1417], ["W", 0.8525, 0.5443, 0.0662], ["S", 0.5178, 0.2098, 0.995], ["S", 0.52, 0.2112, 0.142], ["W", 0.0189, 0.8767, 0.0676], ["S", 0.684, 0.5435, 0.9932], ["S", 0.687, 0.5445, 0.1408], ["W", 0.0187, 0.3786, 0.0668], ["S", 0.6855, 0.0446, 0.9928], ["S", 0.6856, 0.0437, 0.1404], ["Sc", 0.4118, 0.3017, 0.6868], ["Sc", 0.9377, 0.0, 0.5362], ["O", 0.8165, 0.2293, 0.2545], ["O", 0.0547, 0.2216, 0.5635], ["O", 0.0517, 0.6339, 0.5203], ["O", 0.7881, 0.0958, 0.3536], ["O", 0.2178, 0.2118, 0.8711], ["O", 0.0303, 0.2506, 0.7855], ["O", 0.6136, 0.4606, 0.707], ["O", 0.6546, 0.353, 0.3081], ["O", 0.061, 0.8684, 0.864], ["Sc", 0.6288, 0.8172, 0.7864], ["O", 0.765, 0.9524, 0.5877], ["O", 0.4959, 0.6356, 0.847], ["Sc", 0.4376, 0.9667, 0.4997], ["O", 0.416, 0.3422, 0.586], ["O", 0.5179, 0.051, 0.2939], ["O", 0.2504, 0.4742, 0.4851], ["Ti", 0.113, 0.0465, 0.6901], ["O", 0.628, 0.0175, 0.4592], ["O", 0.0752, 0.2882, 0.37], ["Sc", 0.794, 0.6999, 0.4446], ["Ti", 0.8513, 0.1182, 0.7625], ["O", 0.7465, 0.2838, 0.3979], ["O", 0.2531, 0.9303, 0.5527], ["Ti", 0.7091, 0.929, 0.4027], ["O", 0.9747, 0.3826, 0.477], ["Sc", 0.5112, 0.427, 0.3318], ["O", 0.9422, 0.9855, 0.7221], ["O", 0.7214, 0.8312, 0.4791], ["Ti", 0.0644, 0.7926, 0.5613], ["O", 0.7361, 0.4597, 0.8226], ["O", 0.7777, 0.487, 0.4685], ["O", 0.2224, 0.4905, 0.8517], ["Ti", 0.7993, 0.4781, 0.3755], ["O", 0.3302, 0.7559, 0.4846], ["Ti", 0.0689, 0.3145, 0.6335], ["Sc", 0.0984, 0.2731, 0.4648], ["O", 0.5073, 0.2303, 0.7676], ["Ti", 0.3107, 0.653, 0.8086], ["Ti", 0.8947, 0.4399, 0.5433], ["O", 0.6482, 0.215, 0.678], ["O", 0.3647, 0.3648, 0.7727], ["O", 0.7319, 0.4486, 0.5842], ["O", 0.9584, 0.6926, 0.6309], ["O", 0.8353, 0.8646, 0.373], ["O", 0.8687, 0.501, 0.7108], ["Ti", 0.0556, 0.6476, 0.6992], ["Ti", 0.3472, 0.9429, 0.6433], ["O", 0.758, 0.2309, 0.5439], ["O", 0.3675, 0.9164, 0.7267], ["O", 0.4608, 0.3396, 0.4183], ["O", 0.7521, 0.214, 0.7904], ["O", 0.3681, 0.9763, 0.4076], ["Ti", 0.4137, 0.8954, 0.343], ["Ti", 0.9925, 0.9373, 0.3196], ["Ti", 0.7112, 0.3357, 0.7429], ["O", 0.0036, 0.798, 0.2799], ["Sc", 0.3859, 0.4996, 0.5534], ["O", 0.1809, 0.2293, 0.6763], ["Sc", 0.3348, 0.6614, 0.6639], ["O", 0.7147, 0.6938, 0.6269], ["O", 0.3631, 0.4845, 0.3302], ["O", 0.4418, 0.162, 0.5047], ["O", 0.3735, 0.0378, 0.8514], ["Ti", 0.0618, 0.6906, 0.3268], ["O", 0.5863, 0.578, 0.5142], ["Sc", 0.5336, 0.049, 0.7768], ["O", 0.2562, 0.4714, 0.6299], ["Sc", 0.5771, 0.3846, 0.5053], ["O", 0.4445, 0.686, 0.7402], ["O", 0.9468, 0.8192, 0.5109], ["O", 0.2295, 0.7433, 0.8437], ["O", 0.474, 0.7005, 0.5883], ["Sc", 0.9257, 0.8792, 0.803], ["O", 0.9966, 0.437, 0.6095], ["O", 0.8161, 0.9808, 0.8239], ["Ti", 0.1793, 0.5976, 0.4692], ["O", 0.1765, 0.5925, 0.7361], ["O", 0.3244, 0.0991, 0.6544], ["O", 0.1658, 0.5906, 0.3827], ["Ti", 0.9547, 0.2066, 0.2935], ["O", 0.1001, 0.3786, 0.2613], ["Ti", 0.1973, 0.8838, 0.8162], ["O", 0.2098, 0.7478, 0.6367], ["Ti", 0.7624, 0.5652, 0.6483], ["O", 0.4981, 0.3582, 0.8763], ["O", 0.1577, 0.0444, 0.3557], ["O", 0.601, 0.6217, 0.266], ["O", 0.3725, 0.2158, 0.2902], ["Sc", 0.3208, 0.1364, 0.4196], ["Sc", 0.2756, 0.1341, 0.5614], ["Sc", 0.5823, 0.5127, 0.8026], ["O", 0.0617, 0.7865, 0.7466], ["O", 0.6961, 0.5692, 0.3708], ["Ti", 0.652, 0.7617, 0.5638], ["O", 0.7396, 0.7135, 0.7878], ["O", 0.072, 0.9809, 0.6043], ["O", 0.6626, 0.9832, 0.7245], ["O", 0.5423, 0.8308, 0.3609], ["Ti", 0.7916, 0.1941, 0.463], ["O", 0.258, 0.7856, 0.2999], ["O", 0.5093, 0.8844, 0.8366], ["O", 0.208, 0.0585, 0.7697], ["Ti", 0.2001, 0.3289, 0.8187], ["Ti", 0.6882, 0.2031, 0.3132], ["Sc", 0.707, 0.0897, 0.6308], ["O", 0.9708, 0.0595, 0.2672], ["O", 0.4979, 0.9704, 0.5989], ["O", 0.8978, 0.1038, 0.4638], ["Ti", 0.195, 0.4612, 0.3322], ["O", 0.1772, 0.1405, 0.4815], ["O", 0.9628, 0.6832, 0.3968], ["Ti", 0.3585, 0.1903, 0.8293], ["O", 0.9346, 0.5129, 0.3108], ["O", 0.9011, 0.196, 0.6761], ["H", 0.4154, 0.1612, 0.2764], ["H", 0.7023, 0.6706, 0.27], ["H", 0.5707, 0.6802, 0.2875], ["H", 0.2734, 0.1468, 0.3023], ["H", 0.4924, 0.8938, 0.8807], ["H", 0.8321, 0.5352, 0.8254], ["H", 0.5812, 0.3559, 0.8898], ["H", 0.4966, 0.6381, 0.8928]]}, "structure_after_r2scan": {"lattice_angstrom": [[10.97, 0.0, 0.0], [-5.485, 9.5, 0.0], [0.0, 0.0, 21.145]], "sites_fractional": [["W", 0.1899, 0.7158, 0.0662], ["S", 0.856, 0.3815, 0.9914], ["S", 0.8573, 0.3845, 0.14], ["W", 0.356, 0.0484, 0.0675], ["S", 0.0236, 0.7155, 0.9918], ["S", 0.0228, 0.7143, 0.1401], ["W", 0.1896, 0.2155, 0.0671], ["S", 0.8566, 0.8812, 0.9915], ["S", 0.8556, 0.8813, 0.1402], ["W", 0.3551, 0.5484, 0.0673], ["S", 0.0237, 0.2157, 0.9919], ["S", 0.0206, 0.2148, 0.1393], ["W", 0.5225, 0.8831, 0.0661], ["S", 0.1899, 0.5494, 0.9924], ["S", 0.1887, 0.5496, 0.1408], ["W", 0.5227, 0.3824, 0.0671], ["S", 0.1903, 0.0492, 0.9932], ["S", 0.1885, 0.0478, 0.1416], ["W", 0.6899, 0.7153, 0.0662], ["S", 0.3557, 0.3826, 0.9935], ["S", 0.3559, 0.3822, 0.1419], ["W", 0.8555, 0.0477, 0.0655], ["S", 0.5216, 0.7147, 0.993], ["S", 0.5232, 0.7171, 0.1402], ["W", 0.6907, 0.2157, 0.0668], ["S", 0.3559, 0.8833, 0.9921], ["S", 0.3563, 0.8816, 0.1411], ["W", 0.8568, 0.5488, 0.0654], ["S", 0.5229, 0.2147, 0.9939], ["S", 0.524, 0.2158, 0.1415], ["W", 0.0229, 0.8816, 0.0664], ["S", 0.6887, 0.5482, 0.992], ["S", 0.6918, 0.5493, 0.1402], ["W", 0.0228, 0.3828, 0.0661], ["S", 0.6894, 0.0493, 0.9915], ["S", 0.6893, 0.0474, 0.1402], ["Sc", 0.4118, 0.3013, 0.6861], ["Sc", 0.9357, 0.9977, 0.5366], ["O", 0.816, 0.2293, 0.2548], ["O", 0.0521, 0.2195, 0.564], ["O", 0.0484, 0.6314, 0.5214], ["O", 0.7862, 0.0947, 0.3536], ["O", 0.2174, 0.2121, 0.8686], ["O", 0.0295, 0.2545, 0.786], ["O", 0.6125, 0.4582, 0.7075], ["O", 0.6528, 0.3515, 0.3105], ["O", 0.057, 0.8723, 0.8667], ["Sc", 0.6287, 0.8137, 0.7828], ["O", 0.7635, 0.9516, 0.5878], ["O", 0.511, 0.6371, 0.8468], ["Sc", 0.4367, 0.9647, 0.4992], ["O", 0.4143, 0.341, 0.586], ["O", 0.5146, 0.0521, 0.2942], ["O", 0.2468, 0.472, 0.4855], ["Ti", 0.1129, 0.0464, 0.6907], ["O", 0.6277, 0.0165, 0.4603], ["O", 0.0718, 0.2869, 0.3704], ["Sc", 0.7923, 0.6981, 0.4456], ["Ti", 0.8517, 0.1173, 0.7629], ["O", 0.7462, 0.282, 0.3981], ["O", 0.2519, 0.9296, 0.552], ["Ti", 0.708, 0.9283, 0.4029], ["O", 0.9722, 0.3806, 0.4777], ["Sc", 0.5112, 0.4267, 0.3333], ["O", 0.9429, 0.9888, 0.7233], ["O", 0.7212, 0.8308, 0.4797], ["Ti", 0.0642, 0.7907, 0.5623], ["O", 0.7358, 0.4567, 0.8231], ["O", 0.7752, 0.4846, 0.4693], ["O", 0.2335, 0.4969, 0.8511], ["Ti", 0.7975, 0.4759, 0.3759], ["O", 0.3262, 0.7535, 0.4861], ["Ti", 0.0681, 0.3137, 0.6339], ["Sc", 0.0968, 0.2707, 0.4648], ["O", 0.5055, 0.226, 0.7665], ["Ti", 0.3115, 0.6596, 0.8084], ["Ti", 0.8912, 0.4375, 0.5444], ["O", 0.6485, 0.2153, 0.6769], ["O", 0.3663, 0.3636, 0.7722], ["O", 0.7325, 0.4507, 0.5856], ["O", 0.9569, 0.6957, 0.6331], ["O", 0.8306, 0.8607, 0.3734], ["O", 0.8685, 0.5005, 0.7114], ["Ti", 0.0535, 0.6497, 0.7009], ["Ti", 0.3472, 0.9427, 0.6421], ["O", 0.7551, 0.2313, 0.5441], ["O", 0.3731, 0.9111, 0.7237], ["O", 0.4602, 0.34, 0.4204], ["O", 0.748, 0.2095, 0.79], ["O", 0.3664, 0.9741, 0.4078], ["Ti", 0.4119, 0.8944, 0.3426], ["Ti", 0.9874, 0.933, 0.3199], ["Ti", 0.7101, 0.3331, 0.7425], ["O", 0.9982, 0.7938, 0.2801], ["Sc", 0.3834, 0.4991, 0.5536], ["O", 0.1807, 0.2291, 0.6772], ["Sc", 0.3322, 0.6627, 0.6638], ["O", 0.7117, 0.6934, 0.6274], ["O", 0.3601, 0.4802, 0.3324], ["O", 0.4404, 0.1601, 0.5044], ["O", 0.3729, 0.0365, 0.8506], ["Ti", 0.0587, 0.6897, 0.3272], ["O", 0.5846, 0.5776, 0.5151], ["Sc", 0.5316, 0.0464, 0.7769], ["O", 0.2554, 0.4715, 0.6303], ["Sc", 0.574, 0.3814, 0.5059], ["O", 0.4419, 0.6823, 0.7396], ["O", 0.9462, 0.8175, 0.5118], ["O", 0.2212, 0.7407, 0.8445], ["O", 0.4713, 0.7004, 0.5886], ["Sc", 0.9233, 0.8784, 0.8034], ["O", 0.9942, 0.4346, 0.6101], ["O", 0.8108, 0.9772, 0.8235], ["Ti", 0.1758, 0.595, 0.4696], ["O", 0.1763, 0.5959, 0.7364], ["O", 0.3254, 0.0989, 0.6542], ["O", 0.1637, 0.5889, 0.3834], ["Ti", 0.9546, 0.2059, 0.2932], ["O", 0.1004, 0.3772, 0.2616], ["Ti", 0.1922, 0.8843, 0.8201], ["O", 0.205, 0.748, 0.6363], ["Ti", 0.7618, 0.5671, 0.6497], ["O", 0.4993, 0.3551, 0.8758], ["O", 0.1496, 0.0361, 0.3588], ["O", 0.5957, 0.6158, 0.2664], ["O", 0.3714, 0.2083, 0.2983], ["Sc", 0.3198, 0.1351, 0.4183], ["Sc", 0.275, 0.1329, 0.5609], ["Sc", 0.5853, 0.513, 0.8027], ["O", 0.0582, 0.7856, 0.7498], ["O", 0.6953, 0.5682, 0.3721], ["Ti", 0.6488, 0.7601, 0.5638], ["O", 0.7421, 0.7122, 0.7814], ["O", 0.0726, 0.9821, 0.6047], ["O", 0.6636, 0.9827, 0.7231], ["O", 0.5395, 0.8306, 0.3621], ["Ti", 0.7915, 0.1936, 0.4634], ["O", 0.2547, 0.7841, 0.3008], ["O", 0.4981, 0.8713, 0.8336], ["O", 0.2078, 0.0549, 0.769], ["Ti", 0.2027, 0.3326, 0.8175], ["Ti", 0.6877, 0.2013, 0.3135], ["Sc", 0.7069, 0.0882, 0.6309], ["O", 0.9717, 0.0591, 0.2677], ["O", 0.498, 0.9707, 0.5977], ["O", 0.8962, 0.1016, 0.4637], ["Ti", 0.1929, 0.4597, 0.3327], ["O", 0.177, 0.1409, 0.4817], ["O", 0.9618, 0.6822, 0.3979], ["Ti", 0.36, 0.1913, 0.8294], ["O", 0.9326, 0.5107, 0.3115], ["O", 0.901, 0.1948, 0.6763], ["H", 0.4151, 0.1552, 0.2826], ["H", 0.6973, 0.6698, 0.269], ["H", 0.5617, 0.6741, 0.285], ["H", 0.2691, 0.1416, 0.3025], ["H", 0.494, 0.8852, 0.8786], ["H", 0.8328, 0.5294, 0.827], ["H", 0.5847, 0.3545, 0.8872], ["H", 0.5125, 0.6427, 0.8926]]}, "definitions": "The barrier for holes is the channel's valence edge less the insulator's, and that for electrons is the insulator's conduction edge less the channel's. By our own rule, the glass's valence edge passes over one filled level for every 20 anions, which in oxides usually puts it 0.2 to 0.7 eV under the highest, and with nitrogen can put it further. Its conduction edge passes over up to as many empty levels that are spread over fewer than ten atoms.", "run_times": ["r²SCAN and HSE06 on the channel in our DFT code, 2 runs (3 to 12 atoms): 22 to 28 s each on 16 vCPUs (AMD EPYC, Intel Xeon).", "melt, quench and vibrations of the glass with PET-MAD, 6 runs (112 atoms): 1,436 to 2,249 s each on 4 vCPUs (AMD EPYC, Intel Xeon).", "r²SCAN relaxation of the glass in our DFT code, 6 runs (112 atoms): 162 to 376 s each on 16 vCPUs (AMD EPYC, Intel Xeon).", "levels of the glass in our DFT code, once with HSE06 and twice with dielectric-dependent PBE0, 6 runs (112 atoms): 349 to 673 s each on 16 vCPUs (AMD EPYC, Intel Xeon).", "melt and quench of the film with PET-MAD, 16 runs (124 atoms): 1,989 to 2,573 s each on 4 vCPUs (AMD EPYC).", "relaxation of the sheet on the film with PET-MAD and D3, 16 runs (160 atoms): 402 to 742 s each on 4 vCPUs (AMD EPYC).", "r²SCAN+rVV10 relaxation of the stack in our DFT code, 16 runs (160 atoms): 51 to 169 s each on 16 vCPUs (AMD EPYC, Intel Xeon)."]}